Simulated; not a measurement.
{"material": "amorphous La₀.₉Sc₀.₁O₁.₅ on GaN", "family": "amorphous insulators on GaN and silicon carbide", "design": {"channel": "GaN", "host": "La", "guest": "Sc", "share": 0.1, "nitrogen": 0}, "what": "one periodic stack of partly crystallised La₀.₉Sc₀.₁O₁.₅ and GaN(0001), with two interfaces", "formula": "Ga120La36Sc4H18N120O69", "method": "Quenched from the melt with the learned potential PET-MAD, and partly relaxed in r²SCAN with the channel's inner planes held. The barriers use this stack's line-up, HSE06 edges for the channel, and dielectric-dependent PBE0 edges for the vibrating glass. The channel is two mirrored halves, whose backs are capped with hydrogen and face each other across a gap.", "check_against_measurements": {"summary": "Barriers for holes were compared with 18 photoemission values from three groups, mostly of simple oxides on GaN. A change of insulator within one group's values was 0.63 eV off, against 1.03 eV for predicting no change, but among the metal oxides alone it was hardly better than predicting no change. Barriers for electrons failed the same check (1.6 eV off, no better than no change), and oxynitrides, the interface's own dipole and the other properties are unchecked.", "properties": {"barrier for holes": {"bar": "missed, with an error in a change of 0.63 eV, where 0.5 was allowed and predicting no change gives 1.03", "least_change_taken_as_resolved": "0.65 eV"}}, "failed": {"barrier for electrons": "an error in a change of 1.63 eV, against a bar of 0.50 and 1.60 for predicting no change"}}, "known_limit": "Against 12 measured cases on GaN and SiC, ten of this method's conduction edges were within about 0.8 eV, as often high as low. MgO's was about 3 eV too low, and that of an oxide of Al and Ti 1.5 eV too high. So a change in the barrier for electrons between insulators was no better than predicting none.", "caveats": ["By our own rule, a cell is partly crystallised if its cations' strongest Bragg peak is over half a perfect crystal's. Glassy ones have 0.15 to 0.4 of it, and some lie between.", "The hybrid's gaps of these glasses can miss those of real films by about 2 eV either way. Silica's is 9.9 eV against a measured 8.9 (Afanas'ev and Stesmans, 2000), and MgO's barriers on GaN are 2.3 eV for holes and 0.1 for electrons, against a measured 1.2 and 2.8 (Supardan and colleagues, 2019)."], "against_photoemission": "This very pair wasn't compared. In the check's La₂O₃ on GaN, the barrier for holes is 0.97 eV below one group's measured value. This design may miss by another amount.", "quench_ps": 14.1, "partly_crystallised": true, "strongest_bragg_peak_of_the_cations": 0.564, "barriers_ev": {"electrons": 1.933, "holes": -0.095}, "r2scan_gap_at_one_k_point_ev": 1.637, "largest_force_left_ev_angstrom": 0.121, "structure_from_learned_potential": {"lattice_angstrom": [[9.567, 5.524, 0.0], [-9.567, 5.524, 0.0], [0.0, 0.0, 49.631]], "sites_fractional": [["Ga", 0.0086, 0.4975, 0.5655], ["Ga", 0.1651, 0.8269, 0.5689], ["Ga", 0.9982, 0.9955, 0.5661], ["Ga", 0.1641, 0.3251, 0.5679], ["Ga", 0.3408, 0.6614, 0.5656], ["Ga", 0.3336, 0.1579, 0.5649], ["Ga", 0.4953, 0.4917, 0.5557], ["Ga", 0.6644, 0.8332, 0.557], ["Ga", 0.4976, 0.9957, 0.5694], ["Ga", 0.6665, 0.3396, 0.5663], ["Ga", 0.8367, 0.6655, 0.5571], ["Ga", 0.832, 0.171, 0.5666], ["N", 0.174, 0.6656, 0.5532], ["N", 0.3309, 0.989, 0.5531], ["N", 0.1653, 0.1603, 0.5529], ["N", 0.3287, 0.4915, 0.5512], ["N", 0.4993, 0.8333, 0.5515], ["N", 0.4989, 0.3281, 0.5505], ["N", 0.6657, 0.6636, 0.5522], ["N", 0.8325, 1.0, 0.5525], ["N", 0.6623, 0.1681, 0.5542], ["N", 0.8384, 0.4993, 0.5519], ["N", 0.0023, 0.8322, 0.552], ["N", 0.0018, 0.3288, 0.5522], ["Ga", 0.1673, 0.6674, 0.5138], ["Ga", 0.3331, 0.9975, 0.5139], ["Ga", 0.1673, 0.1671, 0.5136], ["Ga", 0.3288, 0.4987, 0.5118], ["Ga", 0.4967, 0.8342, 0.5121], ["Ga", 0.4997, 0.3291, 0.5114], ["Ga", 0.6669, 0.6668, 0.51], ["Ga", 0.8364, 0.0036, 0.5124], ["Ga", 0.6654, 0.1657, 0.5143], ["Ga", 0.8342, 0.4967, 0.5121], ["Ga", 0.0044, 0.8366, 0.5123], ["Ga", 0.0006, 0.3326, 0.5133], ["N", 0.0, 0.5, 0.5001], ["N", 0.1667, 0.8333, 0.5001], ["N", 0.0, 0.0, 0.5001], ["N", 0.1667, 0.3333, 0.5001], ["N", 0.3333, 0.6667, 0.5001], ["N", 0.3333, 0.1667, 0.5001], ["N", 0.5, 0.5, 0.5001], ["N", 0.6667, 0.8333, 0.5001], ["N", 0.5, 0.0, 0.5001], ["N", 0.6667, 0.3333, 0.5001], ["N", 0.8333, 0.6667, 0.5001], ["N", 0.8333, 0.1667, 0.5001], ["Ga", 0.0, 0.5, 0.4607], ["Ga", 0.1667, 0.8333, 0.4607], ["Ga", 0.0, 0.0, 0.4607], ["Ga", 0.1667, 0.3333, 0.4607], ["Ga", 0.3333, 0.6667, 0.4607], ["Ga", 0.3333, 0.1667, 0.4607], ["Ga", 0.5, 0.5, 0.4607], ["Ga", 0.6667, 0.8333, 0.4607], ["Ga", 0.5, 0.0, 0.4607], ["Ga", 0.6667, 0.3333, 0.4607], ["Ga", 0.8333, 0.6667, 0.4607], ["Ga", 0.8333, 0.1667, 0.4607], ["N", 0.1667, 0.6667, 0.4478], ["N", 0.3333, 1.0, 0.4478], ["N", 0.1667, 0.1667, 0.4478], ["N", 0.3333, 0.5, 0.4478], ["N", 0.5, 0.8333, 0.4478], ["N", 0.5, 0.3333, 0.4478], ["N", 0.6667, 0.6667, 0.4478], ["N", 0.8333, 1.0, 0.4478], ["N", 0.6667, 0.1667, 0.4478], ["N", 0.8333, 0.5, 0.4478], ["N", 0.0, 0.8333, 0.4478], ["N", 1.0, 0.3333, 0.4478], ["Ga", 0.1667, 0.6667, 0.4083], ["Ga", 0.3333, 1.0, 0.4083], ["Ga", 0.1667, 0.1667, 0.4083], ["Ga", 0.3333, 0.5, 0.4083], ["Ga", 0.5, 0.8333, 0.4083], ["Ga", 0.5, 0.3333, 0.4083], ["Ga", 0.6667, 0.6667, 0.4083], ["Ga", 0.8333, 1.0, 0.4083], ["Ga", 0.6667, 0.1667, 0.4083], ["Ga", 0.8333, 0.5, 0.4083], ["Ga", 0.0, 0.8333, 0.4083], ["Ga", 1.0, 0.3333, 0.4083], ["N", 0.0, 0.5, 0.3954], ["N", 0.1667, 0.8333, 0.3954], ["N", 0.0, 0.0, 0.3954], ["N", 0.1667, 0.3333, 0.3954], ["N", 0.3333, 0.6667, 0.3954], ["N", 0.3333, 0.1667, 0.3954], ["N", 0.5, 0.5, 0.3954], ["N", 0.6667, 0.8333, 0.3954], ["N", 0.5, 0.0, 0.3954], ["N", 0.6667, 0.3333, 0.3954], ["N", 0.8333, 0.6667, 0.3954], ["N", 0.8333, 0.1667, 0.3954], ["Ga", 0.0, 0.5, 0.356], ["Ga", 0.1667, 0.8333, 0.356], ["Ga", 0.0, 0.0, 0.356], ["Ga", 0.1667, 0.3333, 0.356], ["Ga", 0.3333, 0.6667, 0.356], ["Ga", 0.3333, 0.1667, 0.356], ["Ga", 0.5, 0.5, 0.356], ["Ga", 0.6667, 0.8333, 0.356], ["Ga", 0.5, 0.0, 0.356], ["Ga", 0.6667, 0.3333, 0.356], ["Ga", 0.8333, 0.6667, 0.356], ["Ga", 0.8333, 0.1667, 0.356], ["N", 0.1667, 0.6667, 0.3431], ["N", 0.3333, 1.0, 0.3431], ["N", 0.1667, 0.1667, 0.3431], ["N", 0.3333, 0.5, 0.3431], ["N", 0.5, 0.8333, 0.3431], ["N", 0.5, 0.3333, 0.3431], ["N", 0.6667, 0.6667, 0.3431], ["N", 0.8333, 1.0, 0.3431], ["N", 0.6667, 0.1667, 0.3431], ["N", 0.8333, 0.5, 0.3431], ["N", 0.0, 0.8333, 0.3431], ["N", 1.0, 0.3333, 0.3431], ["H", 0.3333, 1.0, 0.3226], ["H", 0.1667, 0.1667, 0.3226], ["H", 0.3333, 0.5, 0.3226], ["H", 0.5, 0.8333, 0.3226], ["H", 0.6667, 0.6667, 0.3226], ["H", 0.6667, 0.1667, 0.3226], ["H", 0.8333, 0.5, 0.3226], ["H", 0.0, 0.8333, 0.3226], ["H", 1.0, 0.3333, 0.3226], ["Ga", 0.9858, 0.4847, 0.9995], ["Ga", 0.1672, 0.8302, 0.0004], ["Ga", 0.0029, 0.9982, 0.9999], ["Ga", 0.1597, 0.3285, 0.0009], ["Ga", 0.3281, 0.658, 0.9966], ["Ga", 0.337, 0.1768, 0.0001], ["Ga", 0.5117, 0.5075, 0.9994], ["Ga", 0.6699, 0.8356, 0.9998], ["Ga", 0.4949, 0.0005, 0.999], ["Ga", 0.6682, 0.3363, 0.0104], ["Ga", 0.8373, 0.6678, 0.0018], ["Ga", 0.8299, 0.1619, 0.0017], ["N", 0.1609, 0.6564, 0.0111], ["N", 0.3319, 0.0039, 0.0123], ["N", 0.1671, 0.1665, 0.0134], ["N", 0.3358, 0.4969, 0.0112], ["N", 0.4963, 0.8313, 0.0107], ["N", 0.5022, 0.3389, 0.0141], ["N", 0.6712, 0.6713, 0.0136], ["N", 0.8355, 0.9985, 0.0133], ["N", 0.6628, 0.1649, 0.0137], ["N", 0.8345, 0.5022, 0.0156], ["N", 0.0034, 0.8337, 0.0136], ["N", 0.9948, 0.3281, 0.014], ["Ga", 0.1665, 0.6651, 0.0514], ["Ga", 0.3331, 0.0005, 0.052], ["Ga", 0.1662, 0.1663, 0.0525], ["Ga", 0.3337, 0.5002, 0.0515], ["Ga", 0.4991, 0.8322, 0.0513], ["Ga", 0.4973, 0.334, 0.0538], ["Ga", 0.6671, 0.6674, 0.0526], ["Ga", 0.834, 0.9991, 0.0525], ["Ga", 0.666, 0.1636, 0.0537], ["Ga", 0.8365, 0.5031, 0.0544], ["Ga", 0.0011, 0.8343, 0.0526], ["Ga", 0.9998, 0.3332, 0.0529], ["N", 0.0, 0.5, 0.0652], ["N", 0.1667, 0.8333, 0.0652], ["N", 0.0, 0.0, 0.0652], ["N", 0.1667, 0.3333, 0.0652], ["N", 0.3333, 0.6667, 0.0652], ["N", 0.3333, 0.1667, 0.0652], ["N", 0.5, 0.5, 0.0652], ["N", 0.6667, 0.8333, 0.0652], ["N", 0.5, 0.0, 0.0652], ["N", 0.6667, 0.3333, 0.0652], ["N", 0.8333, 0.6667, 0.0652], ["N", 0.8333, 0.1667, 0.0652], ["Ga", 0.0, 0.5, 0.1047], ["Ga", 0.1667, 0.8333, 0.1047], ["Ga", 0.0, 0.0, 0.1047], ["Ga", 0.1667, 0.3333, 0.1047], ["Ga", 0.3333, 0.6667, 0.1047], ["Ga", 0.3333, 0.1667, 0.1047], ["Ga", 0.5, 0.5, 0.1047], ["Ga", 0.6667, 0.8333, 0.1047], ["Ga", 0.5, 0.0, 0.1047], ["Ga", 0.6667, 0.3333, 0.1047], ["Ga", 0.8333, 0.6667, 0.1047], ["Ga", 0.8333, 0.1667, 0.1047], ["N", 0.1667, 0.6667, 0.1176], ["N", 0.3333, 1.0, 0.1176], ["N", 0.1667, 0.1667, 0.1176], ["N", 0.3333, 0.5, 0.1176], ["N", 0.5, 0.8333, 0.1176], ["N", 0.5, 0.3333, 0.1176], ["N", 0.6667, 0.6667, 0.1176], ["N", 0.8333, 1.0, 0.1176], ["N", 0.6667, 0.1667, 0.1176], ["N", 0.8333, 0.5, 0.1176], ["N", 0.0, 0.8333, 0.1176], ["N", 1.0, 0.3333, 0.1176], ["Ga", 0.1667, 0.6667, 0.157], ["Ga", 0.3333, 1.0, 0.157], ["Ga", 0.1667, 0.1667, 0.157], ["Ga", 0.3333, 0.5, 0.157], ["Ga", 0.5, 0.8333, 0.157], ["Ga", 0.5, 0.3333, 0.157], ["Ga", 0.6667, 0.6667, 0.157], ["Ga", 0.8333, 1.0, 0.157], ["Ga", 0.6667, 0.1667, 0.157], ["Ga", 0.8333, 0.5, 0.157], ["Ga", 0.0, 0.8333, 0.157], ["Ga", 1.0, 0.3333, 0.157], ["N", 0.0, 0.5, 0.1699], ["N", 0.1667, 0.8333, 0.1699], ["N", 0.0, 0.0, 0.1699], ["N", 0.1667, 0.3333, 0.1699], ["N", 0.3333, 0.6667, 0.1699], ["N", 0.3333, 0.1667, 0.1699], ["N", 0.5, 0.5, 0.1699], ["N", 0.6667, 0.8333, 0.1699], ["N", 0.5, 0.0, 0.1699], ["N", 0.6667, 0.3333, 0.1699], ["N", 0.8333, 0.6667, 0.1699], ["N", 0.8333, 0.1667, 0.1699], ["Ga", 0.0, 0.5, 0.2093], ["Ga", 0.1667, 0.8333, 0.2093], ["Ga", 0.0, 0.0, 0.2093], ["Ga", 0.1667, 0.3333, 0.2093], ["Ga", 0.3333, 0.6667, 0.2093], ["Ga", 0.3333, 0.1667, 0.2093], ["Ga", 0.5, 0.5, 0.2093], ["Ga", 0.6667, 0.8333, 0.2093], ["Ga", 0.5, 0.0, 0.2093], ["Ga", 0.6667, 0.3333, 0.2093], ["Ga", 0.8333, 0.6667, 0.2093], ["Ga", 0.8333, 0.1667, 0.2093], ["N", 0.1667, 0.6667, 0.2222], ["N", 0.3333, 1.0, 0.2222], ["N", 0.1667, 0.1667, 0.2222], ["N", 0.3333, 0.5, 0.2222], ["N", 0.5, 0.8333, 0.2222], ["N", 0.5, 0.3333, 0.2222], ["N", 0.6667, 0.6667, 0.2222], ["N", 0.8333, 1.0, 0.2222], ["N", 0.6667, 0.1667, 0.2222], ["N", 0.8333, 0.5, 0.2222], ["N", 0.0, 0.8333, 0.2222], ["N", 1.0, 0.3333, 0.2222], ["H", 0.3333, 1.0, 0.2428], ["H", 0.1667, 0.1667, 0.2428], ["H", 0.3333, 0.5, 0.2428], ["H", 0.5, 0.8333, 0.2428], ["H", 0.6667, 0.6667, 0.2428], ["H", 0.6667, 0.1667, 0.2428], ["H", 0.8333, 0.5, 0.2428], ["H", 0.0, 0.8333, 0.2428], ["H", 1.0, 0.3333, 0.2428], ["La", 0.3921, 0.2337, 0.691], ["O", 0.9066, 0.8381, 0.7035], ["O", 0.5493, 0.5293, 0.9622], ["O", 0.5617, 0.9767, 0.7421], ["O", 0.9609, 0.2373, 0.8591], ["O", 0.7894, 0.1687, 0.7997], ["O", 0.0122, 0.4936, 0.6017], ["La", 0.6055, 0.1754, 0.8144], ["La", 0.5678, 0.1945, 0.6296], ["La", 0.6859, 0.6748, 0.6814], ["La", 0.0977, 0.1312, 0.8735], ["O", 0.2836, 0.5045, 0.8258], ["Sc", 0.9973, 0.3364, 0.6277], ["O", 0.8428, 0.6253, 0.8626], ["O", 0.8054, 0.3889, 0.7447], ["O", 0.2028, 0.8376, 0.8465], ["O", 0.3957, 0.6534, 0.5999], ["Sc", 0.7206, 0.6969, 0.9439], ["O", 0.3932, 0.1946, 0.7401], ["La", 0.4851, 0.6905, 0.7537], ["Sc", 0.058, 0.7785, 0.8761], ["O", 0.1828, 0.2128, 0.9157], ["O", 0.1302, 0.7938, 0.605], ["O", 0.9845, 0.9044, 0.8565], ["La", 0.1508, 0.9852, 0.8157], ["O", 0.7319, 0.9145, 0.6687], ["O", 0.3303, 0.6403, 0.9588], ["La", 0.2047, 0.294, 0.7497], ["O", 0.1755, 0.3229, 0.6044], ["O", 0.2023, 0.9521, 0.8969], ["O", 0.2069, 0.2925, 0.7027], ["O", 0.5248, 0.7249, 0.7097], ["O", 0.9698, 0.0749, 0.7424], ["O", 0.1767, 0.8262, 0.9633], ["O", 0.1671, 0.2027, 0.8013], ["O", 0.1324, 0.3211, 0.9642], ["O", 0.866, 0.9911, 0.8962], ["La", 0.0174, 0.6355, 0.94], ["La", 0.5715, 0.9553, 0.6933], ["La", 0.0952, 0.7917, 0.6889], ["O", 0.3697, 0.0393, 0.7992], ["O", 0.9078, 0.4319, 0.9649], ["La", 0.8093, 0.3872, 0.6914], ["O", 0.9026, 0.7488, 0.9143], ["La", 0.0291, 0.3187, 0.8133], ["O", 0.1439, 0.5014, 0.6489], ["O", 0.2665, 0.5376, 0.7371], ["O", 0.8476, 0.6552, 0.9654], ["O", 0.8134, 0.1686, 0.7038], ["La", 0.3894, 0.3753, 0.8158], ["La", 0.9008, 0.4189, 0.8726], ["O", 0.3608, 0.1584, 0.6003], ["La", 0.5024, 0.8399, 0.9378], ["La", 0.2724, 0.7223, 0.628], ["O", 0.3213, 0.7956, 0.6736], ["La", 0.842, 0.5961, 0.817], ["O", 0.8843, 0.6201, 0.6686], ["O", 0.5396, 0.0108, 0.9055], ["O", 0.9935, 0.7874, 0.7922], ["O", 0.0199, 0.0043, 0.9629], ["La", 0.3121, 0.7311, 0.8233], ["O", 0.683, 0.8361, 0.9622], ["O", 0.452, 0.5648, 0.6617], ["La", 0.3995, 0.0377, 0.8702], ["O", 0.0515, 0.5571, 0.7061], ["La", 0.3319, 0.4153, 0.942], ["O", 0.5118, 0.9389, 0.8433], ["La", 0.953, 0.1368, 0.9373], ["O", 0.701, 0.6695, 0.7566], ["O", 0.6661, 0.2347, 0.8591], ["O", 0.8261, 0.2509, 0.9107], ["Sc", 0.8048, 0.7829, 0.886], ["O", 0.9762, 0.4971, 0.8267], ["La", 0.0812, 0.5705, 0.7504], ["O", 0.8188, 0.3538, 0.6444], ["O", 0.6626, 0.4008, 0.6005], ["O", 0.6256, 0.399, 0.8043], ["O", 0.832, 0.1688, 0.603], ["O", 0.7909, 0.1369, 0.9654], ["La", 0.9255, 0.8453, 0.7494], ["O", 0.1342, 0.8223, 0.7357], ["La", 0.7189, 0.0598, 0.8744], ["La", 0.2718, 0.5456, 0.6893], ["O", 0.6192, 0.4435, 0.7038], ["O", 0.7063, 0.6705, 0.6299], ["O", 0.0381, 0.351, 0.767], ["O", 0.3594, 0.2282, 0.9638], ["O", 0.1684, 0.0302, 0.6721], ["La", 0.7827, 0.9582, 0.6248], ["O", 0.4245, 0.2935, 0.6461], ["O", 0.628, 0.7123, 0.9089], ["O", 0.5028, 0.9737, 0.6058], ["O", 0.4196, 0.4509, 0.7719], ["O", 0.3113, 0.7456, 0.7783], ["La", 0.4699, 0.4967, 0.6224], ["O", 0.9715, 0.967, 0.6021], ["O", 0.0659, 0.6173, 0.8945], ["O", 0.4988, 0.0214, 0.962], ["La", 0.6871, 0.2355, 0.9443], ["La", 0.2162, 0.0255, 0.9408], ["La", 0.6091, 0.4237, 0.7516], ["O", 0.3057, 0.1708, 0.8497], ["La", 0.8691, 0.5776, 0.6244], ["O", 0.9825, 0.1518, 0.6461], ["La", 0.3567, 0.9708, 0.7549], ["La", 0.9725, 0.081, 0.6916], ["O", 0.5505, 0.1499, 0.6767], ["La", 0.8115, 0.1724, 0.7509], ["La", 0.1763, 0.1211, 0.6285]]}, "structure_after_r2scan": {"lattice_angstrom": [[9.567, 5.524, 0.0], [-9.567, 5.524, 0.0], [0.0, 0.0, 49.631]], "sites_fractional": [["Ga", 0.0067, 0.5014, 0.5658], ["Ga", 0.1627, 0.831, 0.5685], ["Ga", 0.9961, 0.9988, 0.5668], ["Ga", 0.1652, 0.3302, 0.5679], ["Ga", 0.3394, 0.6659, 0.5658], ["Ga", 0.3317, 0.1586, 0.5654], ["Ga", 0.4964, 0.4927, 0.5581], ["Ga", 0.6633, 0.8357, 0.5587], ["Ga", 0.4983, 0.0012, 0.5699], ["Ga", 0.6658, 0.3447, 0.5664], ["Ga", 0.8354, 0.6665, 0.5581], ["Ga", 0.8317, 0.1772, 0.5669], ["N", 0.1727, 0.669, 0.5531], ["N", 0.3306, 0.9912, 0.5529], ["N", 0.1643, 0.1633, 0.5531], ["N", 0.3319, 0.4969, 0.5517], ["N", 0.4997, 0.8373, 0.5517], ["N", 0.4962, 0.3286, 0.5506], ["N", 0.6651, 0.6661, 0.5522], ["N", 0.8306, 0.0038, 0.5528], ["N", 0.6618, 0.1727, 0.554], ["N", 0.8374, 0.5015, 0.5513], ["N", 0.9993, 0.8351, 0.552], ["N", 0.0026, 0.3336, 0.5523], ["Ga", 0.1674, 0.6678, 0.5141], ["Ga", 0.3333, 0.9978, 0.5142], ["Ga", 0.1672, 0.1673, 0.5141], ["Ga", 0.3299, 0.4991, 0.5125], ["Ga", 0.4973, 0.8349, 0.5127], ["Ga", 0.4992, 0.3298, 0.5119], ["Ga", 0.6665, 0.6668, 0.5108], ["Ga", 0.8357, 0.0035, 0.513], ["Ga", 0.665, 0.1664, 0.5146], ["Ga", 0.8342, 0.4974, 0.5123], ["Ga", 0.0037, 0.8366, 0.5127], ["Ga", 0.0007, 0.3333, 0.5137], ["N", 0.0, 0.5, 0.5001], ["N", 0.1667, 0.8333, 0.5001], ["N", 0.0, 0.0, 0.5001], ["N", 0.1667, 0.3333, 0.5001], ["N", 0.3333, 0.6667, 0.5001], ["N", 0.3333, 0.1667, 0.5001], ["N", 0.5, 0.5, 0.5001], ["N", 0.6667, 0.8333, 0.5001], ["N", 0.5, 0.0, 0.5001], ["N", 0.6667, 0.3333, 0.5001], ["N", 0.8333, 0.6667, 0.5001], ["N", 0.8333, 0.1667, 0.5001], ["Ga", 0.0, 0.5, 0.4607], ["Ga", 0.1667, 0.8333, 0.4607], ["Ga", 0.0, 0.0, 0.4607], ["Ga", 0.1667, 0.3333, 0.4607], ["Ga", 0.3333, 0.6667, 0.4607], ["Ga", 0.3333, 0.1667, 0.4607], ["Ga", 0.5, 0.5, 0.4607], ["Ga", 0.6667, 0.8333, 0.4607], ["Ga", 0.5, 0.0, 0.4607], ["Ga", 0.6667, 0.3333, 0.4607], ["Ga", 0.8333, 0.6667, 0.4607], ["Ga", 0.8333, 0.1667, 0.4607], ["N", 0.1667, 0.6667, 0.4478], ["N", 0.3333, 1.0, 0.4478], ["N", 0.1667, 0.1667, 0.4478], ["N", 0.3333, 0.5, 0.4478], ["N", 0.5, 0.8333, 0.4478], ["N", 0.5, 0.3333, 0.4478], ["N", 0.6667, 0.6667, 0.4478], ["N", 0.8333, 1.0, 0.4478], ["N", 0.6667, 0.1667, 0.4478], ["N", 0.8333, 0.5, 0.4478], ["N", 0.0, 0.8333, 0.4478], ["N", 1.0, 0.3333, 0.4478], ["Ga", 0.1667, 0.6667, 0.4083], ["Ga", 0.3333, 1.0, 0.4083], ["Ga", 0.1667, 0.1667, 0.4083], ["Ga", 0.3333, 0.5, 0.4083], ["Ga", 0.5, 0.8333, 0.4083], ["Ga", 0.5, 0.3333, 0.4083], ["Ga", 0.6667, 0.6667, 0.4083], ["Ga", 0.8333, 1.0, 0.4083], ["Ga", 0.6667, 0.1667, 0.4083], ["Ga", 0.8333, 0.5, 0.4083], ["Ga", 0.0, 0.8333, 0.4083], ["Ga", 1.0, 0.3333, 0.4083], ["N", 0.0, 0.5, 0.3954], ["N", 0.1667, 0.8333, 0.3954], ["N", 0.0, 0.0, 0.3954], ["N", 0.1667, 0.3333, 0.3954], ["N", 0.3333, 0.6667, 0.3954], ["N", 0.3333, 0.1667, 0.3954], ["N", 0.5, 0.5, 0.3954], ["N", 0.6667, 0.8333, 0.3954], ["N", 0.5, 0.0, 0.3954], ["N", 0.6667, 0.3333, 0.3954], ["N", 0.8333, 0.6667, 0.3954], ["N", 0.8333, 0.1667, 0.3954], ["Ga", 0.0, 0.5, 0.356], ["Ga", 0.1667, 0.8333, 0.356], ["Ga", 0.0, 0.0, 0.356], ["Ga", 0.1667, 0.3333, 0.356], ["Ga", 0.3333, 0.6667, 0.356], ["Ga", 0.3333, 0.1667, 0.356], ["Ga", 0.5, 0.5, 0.356], ["Ga", 0.6667, 0.8333, 0.356], ["Ga", 0.5, 0.0, 0.356], ["Ga", 0.6667, 0.3333, 0.356], ["Ga", 0.8333, 0.6667, 0.356], ["Ga", 0.8333, 0.1667, 0.356], ["N", 0.1667, 0.6667, 0.3431], ["N", 0.3333, 1.0, 0.3431], ["N", 0.1667, 0.1667, 0.3431], ["N", 0.3333, 0.5, 0.3431], ["N", 0.5, 0.8333, 0.3431], ["N", 0.5, 0.3333, 0.3431], ["N", 0.6667, 0.6667, 0.3431], ["N", 0.8333, 1.0, 0.3431], ["N", 0.6667, 0.1667, 0.3431], ["N", 0.8333, 0.5, 0.3431], ["N", 0.0, 0.8333, 0.3431], ["N", 1.0, 0.3333, 0.3431], ["H", 0.3333, 1.0, 0.3226], ["H", 0.1667, 0.1667, 0.3226], ["H", 0.3333, 0.5, 0.3226], ["H", 0.5, 0.8333, 0.3226], ["H", 0.6667, 0.6667, 0.3226], ["H", 0.6667, 0.1667, 0.3226], ["H", 0.8333, 0.5, 0.3226], ["H", 0.0, 0.8333, 0.3226], ["H", 1.0, 0.3333, 0.3226], ["Ga", 0.9992, 0.492, 0.9988], ["Ga", 0.1684, 0.8385, 0.9996], ["Ga", 0.996, 0.0061, 0.9995], ["Ga", 0.1661, 0.3331, 0.0013], ["Ga", 0.3329, 0.6636, 0.9964], ["Ga", 0.3385, 0.1746, 0.9979], ["Ga", 0.5132, 0.5094, 0.9994], ["Ga", 0.6678, 0.837, 0.0009], ["Ga", 0.4949, 0.9976, 0.0001], ["Ga", 0.6698, 0.3372, 0.0092], ["Ga", 0.8392, 0.669, 0.0014], ["Ga", 0.826, 0.1649, 0.0005], ["N", 0.1668, 0.6658, 0.011], ["N", 0.3336, 0.0059, 0.0127], ["N", 0.1701, 0.1679, 0.0128], ["N", 0.3397, 0.5024, 0.0119], ["N", 0.4963, 0.8311, 0.0124], ["N", 0.5025, 0.3387, 0.0134], ["N", 0.6734, 0.6724, 0.0138], ["N", 0.8305, 0.0029, 0.0139], ["N", 0.6609, 0.1654, 0.0144], ["N", 0.8389, 0.5019, 0.0143], ["N", 0.0023, 0.8401, 0.0129], ["N", 0.9968, 0.3286, 0.0137], ["Ga", 0.1675, 0.6667, 0.051], ["Ga", 0.3331, 0.001, 0.0518], ["Ga", 0.1669, 0.1663, 0.0518], ["Ga", 0.3345, 0.5014, 0.0515], ["Ga", 0.4987, 0.832, 0.0517], ["Ga", 0.4971, 0.3336, 0.053], ["Ga", 0.6674, 0.6676, 0.0525], ["Ga", 0.8334, 0.0001, 0.0525], ["Ga", 0.6659, 0.164, 0.0536], ["Ga", 0.8368, 0.5028, 0.0535], ["Ga", 0.0012, 0.8354, 0.0519], ["Ga", 0.9994, 0.3326, 0.0524], ["N", 0.0, 0.5, 0.0652], ["N", 0.1667, 0.8333, 0.0652], ["N", 0.0, 0.0, 0.0652], ["N", 0.1667, 0.3333, 0.0652], ["N", 0.3333, 0.6667, 0.0652], ["N", 0.3333, 0.1667, 0.0652], ["N", 0.5, 0.5, 0.0652], ["N", 0.6667, 0.8333, 0.0652], ["N", 0.5, 0.0, 0.0652], ["N", 0.6667, 0.3333, 0.0652], ["N", 0.8333, 0.6667, 0.0652], ["N", 0.8333, 0.1667, 0.0652], ["Ga", 0.0, 0.5, 0.1047], ["Ga", 0.1667, 0.8333, 0.1047], ["Ga", 0.0, 0.0, 0.1047], ["Ga", 0.1667, 0.3333, 0.1047], ["Ga", 0.3333, 0.6667, 0.1047], ["Ga", 0.3333, 0.1667, 0.1047], ["Ga", 0.5, 0.5, 0.1047], ["Ga", 0.6667, 0.8333, 0.1047], ["Ga", 0.5, 0.0, 0.1047], ["Ga", 0.6667, 0.3333, 0.1047], ["Ga", 0.8333, 0.6667, 0.1047], ["Ga", 0.8333, 0.1667, 0.1047], ["N", 0.1667, 0.6667, 0.1176], ["N", 0.3333, 1.0, 0.1176], ["N", 0.1667, 0.1667, 0.1176], ["N", 0.3333, 0.5, 0.1176], ["N", 0.5, 0.8333, 0.1176], ["N", 0.5, 0.3333, 0.1176], ["N", 0.6667, 0.6667, 0.1176], ["N", 0.8333, 1.0, 0.1176], ["N", 0.6667, 0.1667, 0.1176], ["N", 0.8333, 0.5, 0.1176], ["N", 0.0, 0.8333, 0.1176], ["N", 1.0, 0.3333, 0.1176], ["Ga", 0.1667, 0.6667, 0.157], ["Ga", 0.3333, 1.0, 0.157], ["Ga", 0.1667, 0.1667, 0.157], ["Ga", 0.3333, 0.5, 0.157], ["Ga", 0.5, 0.8333, 0.157], ["Ga", 0.5, 0.3333, 0.157], ["Ga", 0.6667, 0.6667, 0.157], ["Ga", 0.8333, 1.0, 0.157], ["Ga", 0.6667, 0.1667, 0.157], ["Ga", 0.8333, 0.5, 0.157], ["Ga", 0.0, 0.8333, 0.157], ["Ga", 1.0, 0.3333, 0.157], ["N", 0.0, 0.5, 0.1699], ["N", 0.1667, 0.8333, 0.1699], ["N", 0.0, 0.0, 0.1699], ["N", 0.1667, 0.3333, 0.1699], ["N", 0.3333, 0.6667, 0.1699], ["N", 0.3333, 0.1667, 0.1699], ["N", 0.5, 0.5, 0.1699], ["N", 0.6667, 0.8333, 0.1699], ["N", 0.5, 0.0, 0.1699], ["N", 0.6667, 0.3333, 0.1699], ["N", 0.8333, 0.6667, 0.1699], ["N", 0.8333, 0.1667, 0.1699], ["Ga", 0.0, 0.5, 0.2093], ["Ga", 0.1667, 0.8333, 0.2093], ["Ga", 0.0, 0.0, 0.2093], ["Ga", 0.1667, 0.3333, 0.2093], ["Ga", 0.3333, 0.6667, 0.2093], ["Ga", 0.3333, 0.1667, 0.2093], ["Ga", 0.5, 0.5, 0.2093], ["Ga", 0.6667, 0.8333, 0.2093], ["Ga", 0.5, 0.0, 0.2093], ["Ga", 0.6667, 0.3333, 0.2093], ["Ga", 0.8333, 0.6667, 0.2093], ["Ga", 0.8333, 0.1667, 0.2093], ["N", 0.1667, 0.6667, 0.2222], ["N", 0.3333, 1.0, 0.2222], ["N", 0.1667, 0.1667, 0.2222], ["N", 0.3333, 0.5, 0.2222], ["N", 0.5, 0.8333, 0.2222], ["N", 0.5, 0.3333, 0.2222], ["N", 0.6667, 0.6667, 0.2222], ["N", 0.8333, 1.0, 0.2222], ["N", 0.6667, 0.1667, 0.2222], ["N", 0.8333, 0.5, 0.2222], ["N", 0.0, 0.8333, 0.2222], ["N", 1.0, 0.3333, 0.2222], ["H", 0.3333, 1.0, 0.2428], ["H", 0.1667, 0.1667, 0.2428], ["H", 0.3333, 0.5, 0.2428], ["H", 0.5, 0.8333, 0.2428], ["H", 0.6667, 0.6667, 0.2428], ["H", 0.6667, 0.1667, 0.2428], ["H", 0.8333, 0.5, 0.2428], ["H", 0.0, 0.8333, 0.2428], ["H", 1.0, 0.3333, 0.2428], ["La", 0.3934, 0.2931, 0.6901], ["O", 0.9067, 0.8766, 0.7038], ["O", 0.5543, 0.528, 0.9626], ["O", 0.5529, 0.0089, 0.7417], ["O", 0.9496, 0.275, 0.8604], ["O", 0.7807, 0.2002, 0.8011], ["O", 0.0048, 0.5079, 0.6016], ["La", 0.6147, 0.2406, 0.8147], ["La", 0.5622, 0.2151, 0.6303], ["La", 0.6836, 0.7079, 0.6829], ["La", 0.0869, 0.1658, 0.8728], ["O", 0.2742, 0.5538, 0.8271], ["Sc", 0.9926, 0.3586, 0.6287], ["O", 0.8347, 0.662, 0.8666], ["O", 0.7953, 0.4201, 0.7457], ["O", 0.1982, 0.8756, 0.8459], ["O", 0.393, 0.6704, 0.6004], ["Sc", 0.7272, 0.7115, 0.9453], ["O", 0.3881, 0.2424, 0.7403], ["La", 0.4799, 0.7338, 0.7534], ["Sc", 0.0581, 0.8163, 0.876], ["O", 0.1753, 0.2515, 0.9145], ["O", 0.1214, 0.8046, 0.6042], ["O", 0.9734, 0.9353, 0.8571], ["La", 0.1545, 0.0319, 0.8156], ["O", 0.7236, 0.9453, 0.6689], ["O", 0.3427, 0.6537, 0.9589], ["La", 0.1998, 0.3339, 0.7509], ["O", 0.1827, 0.3391, 0.604], ["O", 0.1949, 0.9922, 0.8958], ["O", 0.1973, 0.3292, 0.7037], ["O", 0.5138, 0.7586, 0.7088], ["O", 0.9657, 0.1134, 0.7435], ["O", 0.1672, 0.8513, 0.9628], ["O", 0.1598, 0.2474, 0.804], ["O", 0.1618, 0.3436, 0.9649], ["O", 0.8531, 0.0245, 0.8979], ["La", 0.0263, 0.6515, 0.9393], ["La", 0.568, 0.9926, 0.6934], ["La", 0.0921, 0.8295, 0.6895], ["O", 0.3773, 0.0852, 0.8005], ["O", 0.9713, 0.4579, 0.9627], ["La", 0.8038, 0.4186, 0.6928], ["O", 0.9162, 0.7988, 0.9173], ["La", 0.0179, 0.3619, 0.8144], ["O", 0.1524, 0.5258, 0.6477], ["O", 0.2602, 0.5747, 0.738], ["O", 0.8467, 0.6535, 0.9652], ["O", 0.8068, 0.2016, 0.7047], ["La", 0.3811, 0.4242, 0.8173], ["La", 0.8772, 0.4579, 0.8736], ["O", 0.3521, 0.148, 0.6006], ["La", 0.5103, 0.8433, 0.9351], ["La", 0.2715, 0.749, 0.6278], ["O", 0.3161, 0.8258, 0.6719], ["La", 0.8301, 0.6515, 0.8191], ["O", 0.8836, 0.655, 0.6679], ["O", 0.5338, 0.0426, 0.9079], ["O", 0.9887, 0.8339, 0.7934], ["O", 0.984, 0.0362, 0.9635], ["La", 0.3224, 0.7853, 0.8228], ["O", 0.6702, 0.832, 0.9641], ["O", 0.4425, 0.5472, 0.6681], ["La", 0.3952, 0.0783, 0.8697], ["O", 0.047, 0.5926, 0.7064], ["La", 0.3481, 0.4361, 0.9399], ["O", 0.5101, 0.9728, 0.8462], ["La", 0.9583, 0.2239, 0.9375], ["O", 0.6961, 0.7134, 0.7561], ["O", 0.6449, 0.2676, 0.8612], ["O", 0.8075, 0.2928, 0.9121], ["Sc", 0.8081, 0.8203, 0.8888], ["O", 0.9194, 0.5088, 0.8273], ["La", 0.0776, 0.6106, 0.7509], ["O", 0.821, 0.3834, 0.6446], ["O", 0.6578, 0.4218, 0.5988], ["O", 0.6193, 0.4548, 0.8058], ["O", 0.8307, 0.1901, 0.6029], ["O", 0.7753, 0.1585, 0.965], ["La", 0.9223, 0.8858, 0.7499], ["O", 0.1315, 0.862, 0.7363], ["La", 0.7172, 0.0993, 0.8737], ["La", 0.2664, 0.5787, 0.6905], ["O", 0.6243, 0.4825, 0.7049], ["O", 0.6918, 0.6979, 0.6311], ["O", 0.0299, 0.3898, 0.7685], ["O", 0.3623, 0.2114, 0.961], ["O", 0.1672, 0.0683, 0.6731], ["La", 0.777, 0.9779, 0.6254], ["O", 0.4177, 0.3076, 0.6434], ["O", 0.6255, 0.7205, 0.9114], ["O", 0.5093, 0.9868, 0.6062], ["O", 0.4141, 0.495, 0.7735], ["O", 0.3078, 0.7908, 0.7775], ["La", 0.4576, 0.519, 0.6254], ["O", 0.9665, 0.9784, 0.6025], ["O", 0.0665, 0.6535, 0.8934], ["O", 0.4913, 0.9981, 0.9635], ["La", 0.6191, 0.208, 0.9412], ["La", 0.1556, 0.0311, 0.939], ["La", 0.6038, 0.465, 0.7524], ["O", 0.3005, 0.2116, 0.8505], ["La", 0.8646, 0.5994, 0.6249], ["O", 0.9795, 0.1755, 0.6457], ["La", 0.3547, 0.015, 0.7551], ["La", 0.9721, 0.1189, 0.692], ["O", 0.5502, 0.19, 0.6766], ["La", 0.8067, 0.2068, 0.7518], ["La", 0.1727, 0.1384, 0.6286]]}, "definitions": "The barrier for holes is the channel's valence edge less the insulator's, and that for electrons is the insulator's conduction edge less the channel's. By our own rule, the glass's valence edge passes over one filled level for every 20 anions, which in oxides usually puts it 0.2 to 0.7 eV under the highest, and with nitrogen can put it further. Its conduction edge passes over up to as many empty levels that are spread over fewer than ten atoms.", "run_times": ["r²SCAN and HSE06 on the channel's crystal (4 atoms): 11 s on 16 vCPUs (Intel Xeon).", "melt, quench and vibrations of the glass with PET-MAD, 6 runs (95 atoms): 1,626 to 1,825 s each on 4 vCPUs (AMD EPYC).", "r²SCAN relaxation of the glass in the DFT code, 6 runs (95 atoms): 167 to 710 s each on 16 vCPUs (AMD EPYC, Intel Xeon).", "levels of the glass in the DFT code, once with HSE06 and twice with dielectric-dependent PBE0, 6 runs (95 atoms): 281 to 521 s each on 16 vCPUs (AMD EPYC).", "melt and quench of the insulator on the channel with PET-MAD, 10 runs (277 atoms): 758 to 1,198 s each on 16 vCPUs (AMD EPYC, Intel Xeon).", "r²SCAN relaxation of the stack in the DFT code, 10 runs (367 atoms): 525 to 1,935 s each on 16 vCPUs (Intel Xeon)."]}